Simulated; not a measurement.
{"film": "amorphous In–Ga oxide (In:Ga = 1:1)", "defect": "one added H", "method": "Plane-wave PAW DFT in VASP 6.6.1, with the potentials In_d, Ga_d_GW, Zn, O and H, at 450 eV, in a periodic amorphous cell of about 72 metal atoms, made self-consistent at the one k-point (¼, ¼, ¼). Each run begins with a rough one in PBEsol, which in a charged cell gives a BRMIX warning, as it starts from neutral atoms. Every run is a single point at a structure that r²SCAN relaxed in our DFT code, in a cell that a learned potential had quenched. A defect's structure is a minimum from a search about one site. It needn't be the lowest there, nor its charge the stable one. The cell has one defect for about 100 O, and a uniform background cancels any charge. Its O are matched to the perfect film's by the least movement, which also names any vacant site, and a distance from the defect is from the nearest of that site and its H. r²SCAN and LAK are meta-GGAs, and HSE06 is a screened hybrid. A quadrupole coupling, as NMR sees it, is C_Q = eQV_zz/h, where V_zz is the largest principal value in size of the electric field gradient at the nucleus, with the atoms at rest and no spin. η is that tensor's asymmetry, from 0 to 1, and near 1 the sign of C_Q means little. Q is 2.85783 for ²H, −25.58 for ¹⁷O, 772 for ¹¹⁵In, 107 for ⁷¹Ga and 122 for ⁶⁷Zn, in mb (Pyykkö, Mol. Phys. 116, 1328, 2018), the last good to 8%. The cores are frozen, so their polarisation is left out. The atoms described are any H, any hydroxyl's O, the nearest metal to any H on metal and, where electrons are trapped, the nearby metal or pair of metals whose spheres gain most s electrons in r²SCAN. Beside an H, those must also match the metals that hold the electrons in our DFT code. If that leaves no O or no metal, the most changed one is added, which is that within 4 Å whose 1s level the defect moves most, up or down. In, Ga and Zn count as bonded to O within 2.65, 2.35 and 2.5 Å, and to H within 2.45, 2.2 and 2.25, and H to O within 1.3.", "film's_making": "The film is modelled by 8 cubic, periodic and stoichiometric cells of 180 atoms, with no surface and no hydrogen of their own. A learned potential cooled each from a melt, at 10 K/ps from 1,900 to 700 K, at no pressure. r²SCAN relaxed the cells to zero pressure, though a cube keeps a shear stress of about 1 GPa, and aged them: it put a vacancy (neutral, and +2) or a proton at each O, or a hydride beside each metal atom, relaxed, undid that and relaxed again, and kept any form that was over 0.04 eV lower with no O–O or metal–metal bond. A wider search can still find lower ones. A sputtered or ALD film isn't made so, and its structure may differ.", "known_errors": "Against PySCF's r²SCAN with all electrons in 11 small molecules, the gradients at In, Ga and Zn were on average 10 to 12% too small with the usual potentials, and 2 to 4% with semicore ones, which free the next s and p shells. With either they were about 4% too small at O, and 3% too large at H. In four cells of amorphous InGaZnO₄, semicore potentials raised In's by 10%, Ga's by 9% and Zn's by 4%. No value here is corrected for that. In five defects' cells with the usual potentials, a cutoff of 600 eV or four k-points moved an element's in r²SCAN by under 1% on average. No larger cell was tried, and no second code has repeated a film.", "lab_check": "Against seven measured couplings of Zn, Ga and O in crystalline oxides and hydroxides, r²SCAN's median miss was 20%, which misses our bar of 15%, LAK's 20% and HSE06's 18%. r²SCAN's were 20 to 26% too small at three Ga, 43% at the one Zn, and up to 17% too large at three O. With semicore potentials, which we tried afterwards, its median miss was 18%. We found none at In or H, or in a film.", "series": "Quadrupole couplings: added H atoms in amorphous In–Ga oxide (In:Ga = 1:1)", "cell": {"name": "cell 3, site 149", "atoms_with_no_defect": "In36 Ga36 O108", "side_Å": 13.2, "film's_density_g/cm³": 6.02}, "charge": "−1", "hydrogen_is": "a hydroxyl", "atoms_within_4_Å_of_the_defect_or_described_below,_by_their_numbers_in_this_cell,_xyz_in_Å": "H 180: 0.00 0.00 0.00; O 107: 0.52 0.41 -0.74; O 106: -0.60 -0.69 1.33; Ga 48: 0.92 -0.51 2.37; In 29: 0.44 -0.86 -2.42; In 19: 2.58 0.35 -0.23; In 27: -2.17 0.76 1.47; O 149: 2.35 -1.18 1.24; O 84: -1.66 -1.07 -2.16; O 176: -2.58 1.21 -0.66; O 179: -0.90 2.42 1.73; O 143: 2.13 -1.81 -1.38; O 158: 1.61 1.23 2.38; In 15: -1.43 -2.64 0.97; Ga 60: -3.11 -0.47 -1.13; O 101: -3.09 -1.12 0.63; O 128: 2.36 2.46 -0.72; Ga 53: 2.02 -2.98 0.02; O 120: 0.50 -3.43 0.98; O 90: 1.50 0.78 -3.31; In 2: 0.89 3.86 -0.21; In 31: 0.72 -1.77 4.55", "about_this_form": ["In r²SCAN this form's highest filled level lies over the conduction edge or within 0.3 eV of it, so in a larger cell the band may take its electrons.", "Its H is bonded as at charge +1, and metals nearby trap the two further electrons. Except in Ga-rich films with no In, such forms nearly always lie over their site's form at +1 in HSE06, even with the Fermi level at the conduction edge."], "nuclei": [{"nucleus": "²H of atom 180", "is": "a hydroxyl's H", "neighbours_(and_how_many_O_each_metal_has)": "nearest O at 0.989 and 1.61 Å; its O has In at 2.11 Å (5 O), In at 2.12 Å (6 O)", "C_Q_MHz": {"r²SCAN": 0.213, "LAK": 0.211, "HSE06": 0.213}, "η": {"r²SCAN": 0.06, "LAK": 0.06, "HSE06": 0.06}}, {"nucleus": "¹⁷O of atom 107", "is": "a hydroxyl's O", "neighbours_(and_how_many_O_each_metal_has)": "In at 2.11 Å (5 O), In at 2.12 Å (6 O); H at 0.989 Å", "from_the_defect_Å": 0.99, "in_the_perfect_film": "Ga at 1.84 Å (4 O), In at 2.15 Å (5 O), In at 2.18 Å (6 O)", "moved_from_there_Å": 0.45, "in_the_perfect_film_in_r²SCAN": {"C_Q_MHz": 4.66, "η": 0.91}, "C_Q_MHz": {"r²SCAN": 4.22, "LAK": -4.42, "HSE06": 4.34}, "η": {"r²SCAN": 0.99, "LAK": 0.86, "HSE06": 0.95}}, {"nucleus": "¹¹⁵In of atom 31", "is": "a metal with a share of the trapped electrons", "neighbours": "O at 2.10, 2.16, 2.21 and 2.26 Å; nearest metal Ga at 2.53 Å", "from_the_defect_Å": 4.94, "in_the_perfect_film": "O at 2.03, 2.05, 2.09, 2.24 and 2.41 Å; nearest metal Ga at 2.95 Å", "moved_from_there_Å": 0.38, "s_electrons_gained_in_r²SCAN": 0.12, "in_the_perfect_film_in_r²SCAN": {"C_Q_MHz": -311, "η": 0.57}, "C_Q_MHz": {"r²SCAN": -375, "LAK": -385, "HSE06": -405}, "η": {"r²SCAN": 0.57, "LAK": 0.54, "HSE06": 0.55}}, {"nucleus": "⁷¹Ga of atom 48", "is": "a metal with a share of the trapped electrons", "neighbours": "O at 1.86, 1.87 and 1.94 Å; nearest metal In at 2.53 Å", "from_the_defect_Å": 2.6, "in_the_perfect_film": "O at 1.82, 1.83, 1.84 and 1.92 Å; nearest metal In at 2.77 Å", "moved_from_there_Å": 1.01, "s_electrons_gained_in_r²SCAN": 0.11, "in_the_perfect_film_in_r²SCAN": {"C_Q_MHz": 23.8, "η": 0.15}, "C_Q_MHz": {"r²SCAN": 20.4, "LAK": 21.6, "HSE06": 21.7}, "η": {"r²SCAN": 0.58, "LAK": 0.67, "HSE06": 0.64}}], "other_atoms_within_4_Å": {"columns": "the atom (and its neighbours), its distance from the defect in Å, C_Q in MHz in the perfect film in r²SCAN, the same here in r²SCAN, LAK and HSE06, and η here in r²SCAN", "rows": ["O 106 (In2Ga, was In3Ga) 1.61 -2.43 3.47 3.20 3.72 0.46", "In 29 (5 O) 2.60 206 -225 -222 -237 0.84", "In 19 (6 O) 2.61 -272 231 229 244 0.66", "In 27 (6 O) 2.73 -155 -97 -97 -103 0.33", "O 149 (InGa3) 2.91 -2.12 2.65 2.52 2.69 0.81", "O 84 (InGa2) 2.93 6.08 5.89 5.48 6.13 0.60", "O 176 (In2Ga) 2.93 5.94 5.83 5.43 6.07 0.29", "O 179 (In3) 3.11 4.19 3.62 3.25 3.89 0.90", "O 143 (In3Ga) 3.12 -2.12 -2.05 -1.92 -2.16 0.45", "O 158 (InGa2) 3.13 5.44 4.03 3.80 4.25 0.90", "In 15 (5 O) 3.15 331 320 315 337 0.38", "Ga 60 (4 O) 3.34 -21.3 -20.6 -20.5 -21.5 0.49", "O 101 (In2Ga2) 3.35 -0.92 -2.49 -2.40 -2.55 0.43", "O 128 (In3Ga) 3.48 3.19 2.94 2.77 3.06 0.47", "Ga 53 (5 O) 3.60 -18.6 -20.9 -21.0 -21.7 0.61", "O 120 (In2Ga) 3.60 6.12 6.12 5.77 6.36 0.23", "O 90 (In3Ga) 3.72 1.87 2.30 2.12 2.45 0.34", "In 2 (5 O) 3.96 404 441 435 460 0.37"]}, "run_times": ["r²SCAN ground state, with core levels and field gradients, in VASP, 2 runs (180 to 181 atoms): 501 to 598 s each on 16 vCPUs (Intel Xeon).", "LAK ground state, with core levels and field gradients, in VASP (181 atoms): 1,210 s on 16 vCPUs (AMD EPYC).", "HSE06 ground state, with core levels and field gradients, in VASP (181 atoms): 3,949 s on 16 vCPUs (AMD EPYC)."]}